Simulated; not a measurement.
{"material": "A free film of tetragonal (P4₂/nmc) Hf0.5Zr0.5O2 with (001) faces, 6 layers of cations thick, in a 2×1 cell, at its crystal's own lattice, bare", "series": ["A free film of tetragonal (P4₂/nmc) Hf0.5Zr0.5O2 with (001) faces, 6 layers of cations thick, at its crystal's own lattice, bare. What changes is the cell, in which a larger one allows more reconstructions.", "A free film of a compound in the phase tetragonal (P4₂/nmc) with (001) faces, 6 layers of cations thick, in a 2×1 cell, at its crystal's own lattice, bare. What changes is the compound."], "method": "Plane-wave PAW DFT in VASP 6.6.1, with static nuclei and a 600 eV cutoff, on a neutral periodic film of Zr12Hf12O48 with 14 Å of vacuum and a dipole correction. It was cut from the crystal's r²SCAN+rVV10 structure (indexed on a cell of 3.580, 3.580 and 5.181 Å at 90.0°, 90.0° and 90.0°), with a face of 10.126 × 5.063 Å at 90.0°. Hf and Zr fill alternate planes, which cross the film. Energies are on a 1×2 k-mesh that is shifted off Γ. Levels are on a 1×2 one with Γ, which can miss a band's edge, and so are HSE06's energies, as differences from r²SCAN+rVV10's. One-shot HSE06 is HSE06's energy and levels on r²SCAN+rVV10's orbitals, without self-consistency. There is no vibrational energy, substrate or electrode. The learned potential PET-MAD, with an electrostatic term of ours, relaxed 489 arrangements of a face on 2 cuts of the crystal, with the inside held, and then 52 whole films. With its steps, r²SCAN+rVV10 relaxed 2 structures, and this is the lowest that keeps the phase. The others ended -0.77 eV from it. No larger cell was searched, and no other phase unless the film fell into it. Every atom was free, with no symmetry. The other functionals' values are single points on that structure and on its crystal's. By our own marks, a film keeps its phase if at most a twentieth of its middle layers' bonds break, as few are new, and as vectors they lie within 0.3 Å of the crystal's on average, and keep 40% of the differences between their lengths. A bond that moves by over 1.2 Å counts as broken.", "known_errors": ["r²SCAN+rVV10's bare surface energies, as means over Wulff shapes, against 17 measured on oxides, nearly all by calorimetry on powders: 28% off on average (our mark is 25%), and 7 are too large in size; the changes between them are 79% off (mark 50%), and 37 of 49 go the right way. This missed our marks. The measurements disagree too: monoclinic ZrO2 has 3.45 J/m² by its heat of solution (Radha et al., 2009), and 1.93 by that of adsorbing water (Drazin and Castro, 2015).", "r²SCAN+rVV10's shifts of the outer atoms, against 18 from diffraction on TiO2, Al2O3, MgO and ZnO: 64% off on average (our mark is 40%), and 12 are too large in size; 16 of 18 have the right sign. This missed our marks.", "The crystals' ionisation energies in HSE06, one-shot or self-consistent, against 9 from photoemission on oxides and GaN: 7% off on average (our mark is 10%), and 3 are too large in size; the changes between them are 71% off (mark 50%), and 24 of 27 go the right way. This missed our marks.", "A search with twice the effort, from another seed, found a lower form, by over 0.02 J/m², in 0 of 40 bare films that keep their phase. The largest gain was 0.00 J/m², or 0% of their mean surface energy.", "The records give the forms so found, but a film with no such start may have missed as much.", "In PBEsol, Quantum ESPRESSO's energies for each area differ from VASP's by 1.1% on average, in 82 of our bare films.", "On average over the 306 of our bare Hf0.5Zr0.5O2 films that had both, one-shot HSE06 differs from self-consistent HSE06 by 0.2% in the energy for each area, +0.05 eV (+0.6%) in the ionisation energy and +0.13 eV (+2.4%) in the gap."], "doubts": ["Some of these results are doubtful; see the notes after them."], "thickness_at_the_crystal's_density_nm": 1.55, "r²SCAN+rVV10_phase": "Of the 96 bonds that its middle has as cut, it has broken 0, and it has made 0 new. As vectors they lie 0.05 Å from the crystal's, and have 118% of the differences between their lengths. The coordination there is 6.3. So it keeps its phase. It is only metastable, as another film that was found lies 0.77 eV a cell (32 meV per cation) lower in r²SCAN+rVV10, at the same lattice. Of the 96 bonds that that one's middle has as cut, it has broken 12, and it has made 0 new. As vectors they lie 0.53 Å from the crystal's, and have 155% of the differences between their lengths. The coordination there is 6.5. So it has left its phase, as it was cut. Of the compound's crystals that we calculated, each turned and strained to fit, the nearest to its middle is monoclinic (P2₁/c), with the atoms a root-mean-square 0.21 Å off, and the next is non-polar orthorhombic (Pbcn), at 0.32 Å. That is no close fit.", "energies": {"about": "The film's energy over that of its crystal, for the area of its two faces, so it's their mean.", "surface_energy_J_per_m2": {"r²SCAN+rVV10": 1.702, "r²SCAN": 1.427, "PBEsol": 1.394, "LDA": 1.702, "one-shot HSE06": 1.297, "HSE06": 1.298, "spread_as_percent_of_the_main_value": 24}, "the_compound's_usual_phase": "monoclinic (P2₁/c)", "the_film's_energy_over_that_phase's_crystal_meV_per_cation": {"r²SCAN+rVV10": 548.3, "r²SCAN": 494.1, "PBEsol": 478.4, "LDA": 538.3, "one-shot HSE06": 471.4, "HSE06": 470.5}, "its_own_crystal's_part_of_that_meV_per_cation": {"r²SCAN+rVV10": 94.5, "r²SCAN": 113.7, "PBEsol": 106.7, "LDA": 84.5, "one-shot HSE06": 125.5, "HSE06": 124.3}}, "r²SCAN+rVV10_stress": {"about": "The film's stress beyond its crystal's, as the mean of its two faces. It's positive where a face would shrink, and x is along the cell's first axis.", "surface_stress_N_per_m": {"xx": 2.03, "yy": 2.13, "xy": -5.99}}, "levels_eV": {"the_top's_vacuum_over_the_bottom's": {"r²SCAN+rVV10": 0.0, "r²SCAN": 0.0, "PBEsol": 0.0, "LDA": 0.0, "HSE06": 0.0}, "about_the_edges": "Against the vacuum beside each face. The film's own edges are its last filled and first empty levels, wherever in the film they lie. The crystal's edges are those of the bulk, placed by the mean potential at the middle layers' cations, so they leave out surface states and confinement.", "the_film's_own_edges": {"r²SCAN+rVV10": {"top": {"ionisation_energy": 7.61, "electron_affinity": 3.54}, "bottom": {"ionisation_energy": 7.61, "electron_affinity": 3.54}, "gap": 4.07}, "one-shot HSE06": {"top": {"ionisation_energy": 8.39, "electron_affinity": 3.08}, "bottom": {"ionisation_energy": 8.39, "electron_affinity": 3.08}, "gap": 5.31}, "HSE06": {"top": {"ionisation_energy": 8.34, "electron_affinity": 3.15}, "bottom": {"ionisation_energy": 8.34, "electron_affinity": 3.15}, "gap": 5.19}}, "the_crystal's_edges": {"r²SCAN+rVV10": {"top": {"ionisation_energy": 8.22, "electron_affinity": 3.41}, "bottom": {"ionisation_energy": 8.22, "electron_affinity": 3.41}, "gap": 4.81}, "one-shot HSE06": {"top": {"ionisation_energy": 8.94, "electron_affinity": 2.9}, "bottom": {"ionisation_energy": 8.93, "electron_affinity": 2.9}, "gap": 6.04}, "HSE06": {"top": {"ionisation_energy": 8.94, "electron_affinity": 3.0}, "bottom": {"ionisation_energy": 8.94, "electron_affinity": 3.0}, "gap": 5.94}}}, "r²SCAN+rVV10_structure": {"about": "Coordinations are Hoppe's effective ones, with their weighted bond lengths. An anion's charge is Bader's, with its hydrogens'. A face's anions are those down to 1.2 Å under its outer layer of cations.", "space_group_within_0.05_A": "P-1", "its_cut_leaves_two_like_faces": true, "the_crystal": {"coordination": 6.7, "bond_A": 2.15, "bader_charge_e": 2.68, "anions": ["16 O on 4 cations at 2.22 Å, -1.34 e"]}, "layers_of_cations_from_the_top": {"coordination": [4.7, 5.8, 6.3, 6.3, 5.8, 4.7], "bond_A": [2.049, 2.11, 2.131, 2.131, 2.11, 2.049], "bader_charge_e": [2.6, 2.66, 2.67, 2.67, 2.66, 2.6]}, "spacings_between_them_A": [2.638, 2.613, 2.604, 2.612, 2.638], "their_changes_from_the_crystal's_percent": [1.8, 0.9, 0.5, 0.9, 1.8], "each_face's_anions_and_any_foreign_ones_inside": {"top": ["4 O on 2 cations at 2.02 Å, -1.27 e", "4 O on 4 cations at 2.25 Å, -1.33 e"], "bottom": ["4 O on 2 cations at 2.02 Å, -1.27 e", "4 O on 4 cations at 2.25 Å, -1.33 e"]}, "cell_A": [[10.126, 0.0, 0.0], [0.0, 5.063, 0.0], [0.0, 0.0, 29.0]], "fractional_positions": {"O": "0.6205 0.7542 0.7583; 0.1205 0.7542 0.7583; 0.3748 0.2452 0.7583; 0.8748 0.2452 0.7583; 0.3698 0.7457 0.6938; 0.8698 0.7457 0.6938; 0.6252 0.2542 0.6937; 0.1252 0.2542 0.6937; 0.6165 0.7584 0.6684; 0.1165 0.7584 0.6684; 0.3787 0.2409 0.6683; 0.8787 0.2409 0.6683; 0.3722 0.7454 0.6007; 0.8722 0.7453 0.6007; 0.6239 0.2509 0.6007; 0.1239 0.2509 0.6007; 0.1216 0.7487 0.5795; 0.6216 0.7487 0.5795; 0.3748 0.2475 0.5795; 0.8748 0.2474 0.5795; 0.3746 0.7498 0.5101; 0.8746 0.7498 0.5101; 0.6235 0.2462 0.5101; 0.1235 0.2462 0.5101; 0.3748 0.2497 0.4899; 0.8748 0.2497 0.4899; 0.1235 0.7462 0.4899; 0.6235 0.7462 0.4899; 0.1224 0.2487 0.4205; 0.6224 0.2487 0.4205; 0.3757 0.7477 0.4205; 0.8757 0.7478 0.4205; 0.3733 0.2453 0.3994; 0.8733 0.2454 0.3994; 0.1250 0.7506 0.3993; 0.6250 0.7506 0.3993; 0.6197 0.2537 0.3317; 0.1198 0.2537 0.3317; 0.3820 0.7364 0.3317; 0.8819 0.7365 0.3317; 0.3736 0.2400 0.3064; 0.8735 0.2401 0.3064; 0.1291 0.7482 0.3062; 0.6291 0.7482 0.3062; 0.6241 0.2487 0.2418; 0.1241 0.2487 0.2418; 0.3784 0.7399 0.2417; 0.8784 0.7399 0.2417", "Zr": "0.2476 0.4996 0.7279; 0.7476 0.4996 0.7279; 0.7483 0.9984 0.6353; 0.2483 0.9984 0.6353; 0.7486 0.4990 0.5450; 0.2486 0.4990 0.5450; 0.2490 0.9984 0.4550; 0.7490 0.9984 0.4550; 0.2493 0.4985 0.3647; 0.7493 0.4985 0.3647; 0.7513 0.9942 0.2721; 0.2513 0.9942 0.2721", "Hf": "0.4977 0.9996 0.7240; 0.9977 0.9996 0.7240; 0.9984 0.4984 0.6347; 0.4984 0.4984 0.6347; 0.4986 0.9991 0.5448; 0.9986 0.9991 0.5448; 0.4990 0.4982 0.4552; 0.9990 0.4983 0.4552; 0.9990 0.9985 0.3654; 0.4990 0.9985 0.3654; 0.5012 0.4943 0.2760; 0.0012 0.4943 0.2760"}}, "notes_on_the_results": {"doubts": ["Any faces with which it leaves its phase are passed over, so its faces needn't be those that it has at other thicknesses.", "No barrier towards the lower film was calculated, so this one may only rest on a shoulder on the way there."]}, "run_times": ["a crystal's r²SCAN+rVV10 relaxation in VASP, with steps from PET-MAD, 6 runs (12 to 24 atoms): 246 to 776 s each on 16 vCPUs (AMD EPYC, Intel Xeon).", "a search of the faces with the learned potential PET-MAD, 5 runs (36 to 72 atoms): 181 to 476 s each on 16 vCPUs (Intel Xeon).", "a film's r²SCAN+rVV10 relaxation in VASP, with steps from PET-MAD, 4 runs (36 to 72 atoms): 486 to 976 s each on 16 vCPUs (AMD EPYC, Intel Xeon).", "relaxations with the learned potential PET-MAD, 3 runs (36 to 72 atoms): 39 to 50 s each on 8 vCPUs (AMD EPYC, Intel Xeon).", "a film's single points in VASP, in r²SCAN+rVV10, r²SCAN, PBEsol and the LDA, with Bader's charges by critic2 (72 atoms): 1,680 s on 16 vCPUs (AMD EPYC).", "a film's one-shot HSE06 single point in VASP, after one in r²SCAN+rVV10 (72 atoms): 1,037 s on 16 vCPUs (Intel Xeon).", "a film's HSE06 single point in VASP, after one in r²SCAN+rVV10 (72 atoms): 6,121 s on 32 vCPUs (AMD EPYC).", "a crystal's single points in VASP, in r²SCAN+rVV10, r²SCAN, PBEsol and the LDA, with Bader's charges by critic2 (24 atoms): 430 s on 8 vCPUs (AMD EPYC).", "a crystal's one-shot HSE06 single point in VASP, after one in r²SCAN+rVV10 (24 atoms): 153 s on 16 vCPUs (AMD EPYC).", "a crystal's HSE06 single point in VASP, after one in r²SCAN+rVV10, 3 runs (12 to 24 atoms): 814 to 1,225 s each on 32 vCPUs (AMD EPYC, Intel Xeon).", "a crystal's single points in VASP, in r²SCAN+rVV10, r²SCAN, PBEsol and the LDA, with Bader's charges by critic2, 2 runs (12 atoms): 173 to 322 s each on 16 vCPUs (AMD EPYC).", "a crystal's one-shot HSE06 single point in VASP, after one in r²SCAN+rVV10, 2 runs (12 atoms): 121 to 210 s each on 8 vCPUs (AMD EPYC, Intel Xeon)."]}